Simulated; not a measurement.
{"formula": "CaGe2F6", "space_group": "C2/c", "property": "orbital make-up of the electronic states", "method": {"name": "r²SCAN, with Löwdin's projections of the states", "program": "our DFT code", "known_error": "In our tests on 61 crystals, our DFT code and VASP agreed within 0.05 eV on a centre and 1 point on a share nine times in ten, but another choice of orbitals often changes a share by 10 to 60% of itself, and typically moves a centre by 0.1 eV, or by 0.3 for an early metal's d and 0.7 for a metal's p."}, "notes": ["Our DFT code projects the states on free atoms' orbitals, made orthogonal by Löwdin's method, and our own script averages over energy, so counts and shares are approximate.", "A shell's centre is the mean energy of the middle 80% of its filled states, over all its element's atoms, and its marks are the means around their 10% and 90% points. Its count includes its share of the bonds, so a formally empty shell has one too.", "What a shell has below the lowest energy that is counted, as in the 2s bands of N, O and F, is left out, so its count can be short.", "Energies are from the valence-band top, and states are counted down to −12 eV, or −17 for Ge 4s. A shell may have gaps between its marks, so its centre is a mean and needn't be a level. Weight in a distant band can pull a mark far out, and the centre too.", "The shares of the highest filled and the lowest empty state are means over any states that are degenerate with them. Those within 0.3 eV can differ, since a flatter band nearby can outweigh that state.", "The rest of the states lies in shells that aren't named, such as most elements' outer s, or in no orbital, as between the atoms. Most metals' empty p shells aren't projected on, so their neighbours' counts and shares take in part of that weight.", "The empty d shell of Ca is projected on for the shares, and not for the counts.", "The d shell of Ca is wide enough to take in part of the neighbours' states, so its weight in the filled states can be too high.", "The remaining notes are on the crystal's structure and ground state.", "The gap of a halide in r²SCAN is typically 25 to 35% too narrow, by our tests."], "caution": "The crystal's structure or ground state is in some doubt; see the notes after the results.", "structure": {"cell": {"a": 11.062, "b": 8.427, "c": 8.383, "beta": 113.55}, "sites": [["Ca", "4e", 0, 0.236, 0.25], ["Ge", "8f", 0.3259, 0.3306, 0.232], ["F", "8f", 0.1204, -0.0384, 0.7029], ["F", "8f", 0.1589, 0.3834, 0.2176], ["F", "8f", 0.1229, 0.2279, 0.5378]], "relaxed_in": "r²SCAN", "starting_structure": "a calculated one from the Alexandria database"}, "values": {"filled_shells": {"Ge 4s": {"electrons_per_atom": 1.6, "centre_eV": -3.72, "lower_mark_eV": -8.0, "upper_mark_eV": -0.2}, "Ge 4p": {"electrons_per_atom": 1.0, "centre_eV": -3.21, "lower_mark_eV": -5.3, "upper_mark_eV": -0.4}, "F 2p": {"electrons_per_atom": 5.6, "centre_eV": -4.04, "lower_mark_eV": -6.1, "upper_mark_eV": -3.0}}, "shares_within_0.3_eV_of_the_valence_band_top_percent": {"Ge 4s": 51, "F 2p": 28, "Ge 4p": 17, "Ca 3d": 1, "the rest": 2}, "shares_within_0.3_eV_of_the_conduction_band_bottom_percent": {"Ge 4p": 72, "F 2p": 10, "Ge 4s": 2, "Ca 3d": 1, "the rest": 15}, "shares_of_the_highest_filled_state_percent": {"Ge 4s": 52, "F 2p": 28, "Ge 4p": 17, "Ca 3d": 2, "the rest": 1}, "shares_of_the_lowest_empty_state_percent": {"Ge 4p": 71, "F 2p": 9, "Ge 4s": 2, "Ca 3d": 1, "the rest": 17}}, "ground_state": {"method": "r²SCAN", "program": "our DFT code", "energy_above_hull_meV_per_atom": 62, "magnetic_order": "none"}, "notes_on_the_results": {"notes": ["The remaining notes are on the crystal's structure and ground state.", "The crystal's relaxation moved far from the starting structure.", "Another structure of this formula, one built by analogy in space group P-1, lies 27 meV per atom below the crystal."]}, "run_times": {"this_property": ["Our DFT code, r²SCAN single point with density of states, 2 runs (18 atoms, 4×4×4 k-mesh, 648-point k-mesh for the density of states): 40 to 41 s each on 16 vCPUs (AMD EPYC).", "Of these, the runs added for the analysis of the shells (methods run: r²SCAN) used 11 vCPU-minutes.", "Of these, the runs added for the analysis of the band edges (methods run: r²SCAN) used 11 vCPU-minutes.", "A calculation may also rest on runs that weren't added for it."]}}